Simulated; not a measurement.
{"step": "Pt(acac)* → Pt* + acac*", "abbreviations": {"acac": "acetylacetonate, C5H7O2"}, "face": "Pt(111)", "about": "Part of a network of reactions for the thermal atomic layer deposition of Pt on itself. The slab was cut from the crystal at rev-vdW-DF2's lattice (a = 3.954 Å), and is 6.8 Å thick, with its lowest 50% of atoms held. In rev-vdW-DF2's tests of this slab with Cl, CO and an adatom, a finer k-mesh than the energies' moved an energy of adsorption by up to 0.02 eV (1.5%), a wider cell (where the site was the same) by 0.03 eV (1.7%), and more held layers by 0.04 eV (2.7%), where the percentages are of those energies' mean size.", "method": "Plane-wave PAW DFT in our DFT code. rev-vdW-DF2 made the structures and vibrations, from starts that learned potentials proposed, and r²SCAN+rVV10, optB88-vdW and RPBE are single points on those structures. optB88-vdW is close kin to rev-vdW-DF2, so their agreement shows little, and RPBE has no dispersion, so it binds large fragments too weakly. A star marks what is adsorbed. Each fragment is alone in its cell on a clean face, where a film that grows is crowded and rough. Energies are electronic, with no zero-point energy unless they say so. The slab is Pt76, with its lowest 38 atoms held, in a cell of 1.29 nm² by 25 Å, with a dipole correction. Its k-mesh is 2×2 shifted for structures and 3×3 shifted for energies, which are extrapolated from a Gaussian smearing of 0.2 eV. Each energy had a search for lower electronic states. rev-vdW-DF2's also tested for a magnet, and the other methods have spin only where it found one. Wavenumbers are with the slab held still, so by the reduced mass the stretch of a bond to one of its atoms is too low, by up to about half where that atom is much the lighter. Reactants and products are each at their lowest found, and apart, from runs that aren't among those timed here. Atoms count as bonded within 1.22 times the sum of their covalent radii plus 0.1 Å, and hollows of different stacking aren't told apart.", "search": "The learned potential PET-MAD began 32 scans, and refined the lowest, which it also tried at 24 other places. Another learned potential climbed from 32 copies of the lowest tops. DFT tried 3 of the lowest paths, and a lower one may exist. Moves between sites and conformers are taken to be faster than the step. One calculator jumped between all these structures, which is the likely cause of any warning on its trajectory's energy.", "known_errors": ["Against 15 barriers of small molecules on Ru, Rh, Ir and NiAl, derived from measurements (three are those of functionals that match molecular beams, one of them RPBE), the mean absolute error was 0.41 eV (46% of the mean size) in rev-vdW-DF2, 0.50 (55%) in r²SCAN+rVV10, 0.35 (39%) in optB88-vdW and 0.16 (18%) in RPBE. On average rev-vdW-DF2 put the 7 from the gas 0.56 eV (77%) too low, the 5 splittings on the surface 0.29 eV (31%) too low and the 3 recombinations 0.28 eV (22%) too high. In rev-vdW-DF2, 29 differences between them of over 0.2 eV (0.87 on average) were 58% off, and 86% had the right sign. So rev-vdW-DF2 missed our pass mark (0.2 eV and 25%, with differences under 50% off and 85% right in sign). RPBE met it. Trends between faces are barely tested. No measured case had a halogen, a precursor or a large ligand, or was on Mo or a silicide.", "In all 26 whole reactions that were checked against tabulated enthalpies (of metal halides, carbonyls and RuO₄), all four methods put the way from the gaseous precursor to the film too far uphill, by a mean 1.6 to 1.9 eV a molecule (47% to 57% of the mean size). Their spread doesn't show this error, and how it's shared among the steps is unknown.", "A random 162 steps were searched again on PET-MAD alone, about three times as hard and from another seed. In rev-vdW-DF2 its top was over 0.1 eV lower (about 14% of a typical barrier) in 24, and that much higher in 11. Only 10 of the lower ones were converged saddles that lead to the products, and those were at most 0.5 eV lower.", "As a test of the program alone, VASP made r²SCAN+rVV10 single points on the same structures for 1099 steps of smaller fragments without spin. Its barriers differed from our DFT code's by a mean 0.004 eV (0.6% of their mean size), and by at most 0.03."], "outcome": "The top is a saddle that was converged on DFT's forces, with a negative curvature along its mode. DFT relaxations from its two sides gave the structures before and after it. Those could stop at 0.05 eV/Å, so either may be a shelf and no true minimum.", "top_above_the_reactants_eV": {"rev-vdW-DF2": 0.83, "r²SCAN+rVV10": 0.67, "optB88-vdW": 0.85, "RPBE": 1.49, "range": "0.82 eV, 85% of their mean size (0.18 eV without RPBE)"}, "reaction_energy_eV": {"rev-vdW-DF2": 0.57, "r²SCAN+rVV10": 0.36, "optB88-vdW": 0.7, "RPBE": 1.42, "range": "1.06 eV, 139% of their mean size (0.34 eV without RPBE)", "signs": "agree"}, "rates": {"about": "By transition-state theory, at kT/h over the highest in free energy of the top and the two sides, with no tunnelling, diffusion or count of equivalent paths. Where two fragments meet, a constant is per site, and is to be multiplied by both coverages. The adsorbate's atoms vibrate harmonically on a rigid slab, with imaginary modes and those under 50 cm⁻¹ raised to that, which understates the entropy of what is loosely bound.", "°C": [200, 300, 400], "forward": {"rev-vdW-DF2_zero_point_change_to_the_top_eV": -0.06, "rev-vdW-DF2_prefactor_over_the_top_at_300_°C_per_s": "2.5e+12", "log10_rate_constant_per_s": {"rev-vdW-DF2": [4.2, 5.7, 6.7], "r²SCAN+rVV10": [5.9, 7.1, 7.9], "optB88-vdW": [3.9, 5.5, 6.5], "RPBE": [-3.0, -0.4, 1.5], "range": [8.9, 7.5, 6.4], "range_without_RPBE": [2.0, 1.6, 1.4]}}, "backward": {"rev-vdW-DF2_zero_point_change_to_the_top_eV": -0.02, "rev-vdW-DF2_prefactor_over_the_top_at_300_°C_per_s": "5.9e+13", "log10_rate_constant_per_s": {"rev-vdW-DF2": [11.2, 11.7, 12.1], "r²SCAN+rVV10": [10.6, 11.2, 11.6], "optB88-vdW": [12.3, 12.6, 12.8], "RPBE": [13.0, 13.1, 13.1], "range": [2.4, 1.9, 1.5], "range_without_RPBE": [1.7, 1.4, 1.2]}}}, "in_rev-vdW-DF2": {"apart": {"Pt(acac)*": "Pt to 3 Pt", "Pt*": "Pt to 3 Pt", "acac*": "O to 1 Pt (×2); C to 1 Pt (×2)"}, "along_the_path": {"before": {"eV_against_the_top_on_the_structures_mesh": -0.44, "parting_Pt1–O15_Å": 2.08, "bonded": "Pt to 3 Pt; C to 1 Pt"}, "top": {"eV_against_the_top_on_the_structures_mesh": 0.0, "parting_Pt1–O15_Å": 3.33, "bonded": "Pt to 3 Pt; O to 1 Pt; C to 1 Pt"}, "after": {"eV_against_the_top_on_the_structures_mesh": -0.18, "parting_Pt1–O15_Å": 3.95, "bonded": "Pt to 3 Pt; O to 1 Pt (×2); C to 1 Pt (×2)"}}, "at_the_top": {"bonds_to_the_slab_Å": {"Pt1–Pt(s)": [2.56, 2.56, 2.56], "O7–Pt(s)": [2.23], "C8–Pt(s)": [2.11]}, "own_bonds_Å": {"C2–C6": 1.5, "C6–O7": 1.25, "C6–C8": 1.49, "C8–C10": 1.52, "C10–C11": 1.51, "C10–O15": 1.24}, "bader_charge_e": -0.21, "bader_charges_e": {"Pt1": -0.04, "C2": -0.0, "C6": 0.85, "O7": -1.05, "C8": -0.1, "C10": 0.93, "C11": -0.01, "O15": -1.1}, "work_function_eV": {"clean": 5.95, "with_it": 4.8}, "d_band_centre_of_the_bonded_atoms_when_clean_eV": -2.18, "largest_move_of_a_slab_atom_Å": 0.16, "wavenumbers_cm-1": "68i 50 65 81 84 88 92 112 123 140 146 197 215 272 362 462 484 540 580 642 756 898 918 941 963 995 1025 1147 1160 1284 1327 1331 1394 1399 1410 1413 1513 1571 2920 2929 2970 2986 2996 3058 3059", "structure_Å": "Pt1 0.00 0.00 1.87; C2 -3.09 5.11 3.73; H3 -3.82 4.37 3.34; H4 -2.63 4.66 4.62; H5 -3.62 6.03 3.98; C6 -2.06 5.36 2.67; O7 -1.90 6.53 2.25; C8 -1.24 4.20 2.22; H9 -1.68 3.25 2.55; C10 0.22 4.19 2.66; C11 0.82 5.41 3.31; H12 0.41 5.50 4.33; H13 0.57 6.33 2.77; H14 1.91 5.29 3.37; O15 0.87 3.14 2.59; Pt(s) -0.69 -1.64 0.03; Pt(s) -1.06 1.35 -0.02; Pt(s) 1.75 0.14 0.01; Pt(s) -1.59 6.83 0.06; Pt(s) -1.29 4.08 0.11"}}, "run_times": ["a search for a fragment's poses with the learned potential PET-MAD (91 atoms): 1,266 s on 16 vCPUs (Intel Xeon).", "a search for a step's saddles with the learned potential PET-MAD (91 atoms): 1,203 s on 16 vCPUs (Intel Xeon).", "rev-vdW-DF2 search for a saddle and its ends in our DFT code, with the learned potential PET-MAD choosing the steps, 2 runs (91 atoms): 873 to 2,225 s each on 16 vCPUs (AMD EPYC, Intel Xeon).", "rev-vdW-DF2 relaxation of a slab in our DFT code (76 atoms): 85 s on 16 vCPUs (Intel Xeon).", "rev-vdW-DF2 single point on a slab in our DFT code, with a search for lower electronic states, 3 runs (76 to 91 atoms): 26 to 777 s each on 16 vCPUs (AMD EPYC, Intel Xeon).", "r²SCAN+rVV10 single point on a slab in our DFT code, with a search for lower electronic states, 2 runs (76 to 91 atoms): 201 to 273 s each on 16 vCPUs (AMD EPYC).", "optB88-vdW single point on a slab in our DFT code, with a search for lower electronic states, 2 runs (76 to 91 atoms): 106 to 121 s each on 16 vCPUs (AMD EPYC, Intel Xeon).", "RPBE single point on a slab in our DFT code, with a search for lower electronic states, 2 runs (76 to 91 atoms): 69 to 88 s each on 16 vCPUs (AMD EPYC, Intel Xeon).", "searches for saddles and their ends with a learned potential, and not DFT (91 atoms): 19 s on one shared H100.", "rev-vdW-DF2 force constants of an adsorbate by finite differences in our DFT code, 3 runs (91 atoms): 1,310 to 1,415 s each on 16 vCPUs (Intel Xeon)."]}